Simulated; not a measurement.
{"material": "Pm-3m ScAl₃(100) on Pm-3m Ti₃AlN(100)", "family": "joints between two conductors", "design": {"substrate": "Ti3AlN", "film": "ScAl3", "fit": 1}, "method": "One abrupt interface between two stoichiometric slabs in vacuum, at 0 K, with the film strained to the substrate. Indices are on the axes of each space group's standard setting. Each crystal was relaxed beforehand in r²SCAN+rVV10 in VASP. The learned potential PET-MAD ranked its faces and endings, and with D3 chose the arrangement, and but for magnetic metals and some other magnets set the film's thinning and inner displacements and each slab's far face, which DFT holds as they are. r²SCAN+rVV10 in our DFT code (PAW, 480 eV, dipole correction) relaxed up to 6 Å on each side of the interface, and the same atoms of each slab alone, for up to three pairs of endings. The values are those of the pair with the highest work of separation less the cost of its two cuts, which is the potential's less what the bare slabs gain in DFT.", "check_against_measurements": {"summary": "The works were compared with published values for 30 pairs. The 6 pairs of solid elements, whose values rest on estimated surface energies, were 0.27 J/m² off (root mean square), but the 24 of a metal on a carbide, nitride or boride, mostly measured as liquid drops and then raised by 28% (the median by which the solid metals' calculated surface energies exceed their liquids' measured surface tensions), were 1.3 J/m² too high on average, and their differences hardly beat predicting none (1.15 against 1.26 J/m²). The work functions of 41 faces, nearly all of elements, were 0.31 eV off, and 0.11 eV too low on average. Works between other compounds, and the distance, are unchecked. About a fifth of the library was added after this comparison: most of its magnets, ordered alloys and semimetals, every crystal of over 24 atoms, and those with Pr, Nd or a noble gas.", "properties": {"work of separation": {"bar": "missed, with an error in a change of 1.18 J/m², against a bar of 0.45 and 1.44 for predicting no change", "least_change_taken_as_resolved": "1.45 J/m²"}, "contact potential": {"bar": "missed, with an error in a change of 0.41 eV, against a bar of 0.30 and 0.82 for predicting no change", "least_change_taken_as_resolved": "0.45 eV"}}}, "warnings": ["Nothing tests how far the two crystals would react in time, or whether this interface could be grown. Other faces, endings or oxygen contents can give very different values."], "substrate": {"formula": "Ti3AlN", "space_group": "Pm-3m", "lattice_lengths_A": [4.11, 4.11, 4.11], "face": "(100)", "cells_in_the_ending": 1, "outer_planes_before_relaxing": "TiAl, Ti₂N at 2.1 Å", "on_the_relaxed_bare_face": "each element's outermost atom lies at a depth of 0.0 Å for Ti, 0.0 Å for Al and 2.0 Å for N", "bare_work_function_eV": 4.12}, "film": {"formula": "ScAl3", "space_group": "Pm-3m", "lattice_lengths_A": [4.079, 4.079, 4.079], "face": "(100)", "cells_in_the_ending": 1, "outer_planes_before_relaxing": "Al₂, ScAl at 2.0 Å", "on_the_relaxed_bare_face": "each element's outermost atom lies at a depth of 0.0 Å for Al and 2.1 Å for Sc", "note": "The lattice lengths are the unstrained crystal's, and the bare levels the strained film's.", "bare_work_function_eV": 4.43}, "fit": "1 cell of ScAl₃(100) on 1 of Ti₃AlN(100), with [001] along [010], in 16.9 Å² and 27 atoms; the film is strained by +0.7% and +0.7% in the plane and −0.2% along its normal", "values": {"work_of_separation_J_per_m2": 3.67, "shortest_distance_across_A": 2.82, "contact_potential_eV": 0.31}, "standard_errors": {}, "definitions": {"work_of_separation_J_per_m2": "The energy to part the interface into two relaxed slabs, with the film still strained.", "shortest_distance_across_A": "The shortest distance between an atom of the substrate and one of the film.", "contact_potential_eV": "The film's work function less the substrate's, on the bare faces that join."}, "search": ["the learned potential PET-MAD, with D3's dispersion, relaxed 32 placings of 4 pairs of endings, and has a work of separation of 4.01 J/m² for this one", "Ti₃AlN ends, before relaxing and in one cell of its face, in TiAl, Ti₂N at 2.1 Å", "ScAl₃ ends, before relaxing and in one cell of its face, in Al₂, ScAl at 2.0 Å"], "other_endings": ["in the same DFT with Ti₃AlN ending in Ti₂N, TiAl at 2.1 Å and ScAl₃ ending in ScAl, Al₂ at 2.0 Å, which ranks 0.16 J/m² behind: contact potential −0.03 eV and work of separation 3.47 J/m², with a bare work function of 3.78 eV for Ti₃AlN, a bare work function of 3.75 eV for ScAl₃ and Sc–N nearest across (its joined cell's furthest atom, of Al, moved 0.15 Å)", "in the same DFT with Ti₃AlN ending in Ti₂N, TiAl at 2.1 Å, which ranks 0.32 J/m² behind: contact potential +0.65 eV and work of separation 3.35 J/m², with a bare work function of 3.78 eV for Ti₃AlN and Al–N nearest across (its joined cell's furthest atom, of Ti, moved 0.11 Å)"], "bonding": "shortest distance across 2.82 Å (Al–Ti, the film's atom first); contacts within 1.17 times their covalent radii and 0.7 Å of both atoms' shortest: Al–Ti 23.7 per nm² at 2.82 Å", "structure": {"cell_A": [[4.11, 0.0, 0.0], [0.0, 4.11, 0.0], [0.0, 0.0, 35.84]], "symbols": "Ti Ti N Ti Al Ti Ti N Ti Al Ti Ti N Ti Al Sc Al Al Al Sc Al Al Al Sc Al Al Al", "substrate_atoms": 15, "positions_from_the_learned_potential_A": [[4.11, 2.06, 7.02], [2.05, 4.11, 7.03], [2.05, 2.05, 6.69], [2.05, 2.06, 8.89], [4.11, 0.0, 8.88], [4.1, 2.05, 10.94], [2.05, 0.0, 10.94], [2.05, 2.06, 10.94], [2.05, 2.05, 12.98], [4.11, 0.0, 12.98], [4.1, 2.05, 15.0], [2.05, 0.0, 15.0], [2.05, 2.06, 15.04], [2.05, 2.05, 17.16], [4.1, 4.11, 16.98], [2.05, 2.05, 29.13], [4.1, 4.11, 29.15], [4.1, 2.05, 27.13], [2.05, 4.11, 27.13], [2.05, 2.05, 25.06], [4.1, 4.11, 25.07], [4.1, 2.05, 23.03], [2.04, 4.1, 23.03], [2.04, 2.05, 20.99], [4.1, 4.11, 21.04], [4.1, 2.05, 18.98], [2.05, 4.11, 18.98]], "relaxed_positions_A": [[4.11, 2.06, 7.02], [2.05, 4.11, 7.03], [2.05, 2.05, 6.69], [2.05, 2.06, 8.89], [4.11, 0.0, 8.88], [4.1, 2.05, 10.94], [2.05, 0.0, 10.94], [2.05, 2.06, 10.94], [2.05, 2.05, 12.99], [4.11, -0.0, 12.99], [4.1, 2.05, 15.04], [2.05, -0.0, 15.04], [2.05, 2.05, 15.07], [2.05, 2.05, 17.18], [4.1, 4.11, 17.06], [2.05, 2.05, 29.29], [4.1, 4.11, 29.32], [4.1, 2.06, 27.29], [2.05, 4.11, 27.29], [2.05, 2.05, 25.22], [4.1, 4.11, 25.23], [4.1, 2.05, 23.2], [2.05, 4.11, 23.2], [2.05, 2.05, 21.13], [4.1, 4.11, 21.15], [4.1, 2.05, 19.1], [2.05, 4.11, 19.1]], "largest_force_eV_per_A": 0.02}, "run_times": ["structure search with the learned potential PET-MAD and D3 (27 atoms): 142 s on 16 vCPUs (AMD EPYC).", "r²SCAN+rVV10 relaxation of a slab in our DFT code, 7 runs (12 to 27 atoms): 14 to 48 s each on 16 vCPUs (AMD EPYC, Intel Xeon).", "r²SCAN+rVV10 single point of a slab in our DFT code, 7 runs (12 to 27 atoms): 6 to 62 s each on 16 vCPUs (AMD EPYC, Intel Xeon)."]}